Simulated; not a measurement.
{"formula": "Tl2TaCl4F2", "space_group": "C2/m", "property": "orbital make-up of the electronic states", "method": {"name": "r²SCAN+rVV10, with Löwdin's projections of the states", "program": "our DFT code", "known_error": "In our tests on 61 crystals, our DFT code and VASP agreed within 0.05 eV on a centre and 1 point on a share nine times in ten, but another choice of orbitals often changes a share by 10 to 60% of itself, and typically moves a centre by 0.1 eV, or by 0.3 for an early metal's d and 0.7 for a metal's p."}, "notes": ["Our DFT code projects the states on free atoms' orbitals, made orthogonal by Löwdin's method, and our own script averages over energy, so counts and shares are approximate.", "A shell's centre is the mean energy of the middle 80% of its filled states, over all its element's atoms, and its marks are the means around their 10% and 90% points. Its count includes its share of the bonds, so a formally empty shell has one too.", "What a shell has below the lowest energy that is counted, as in the 2s bands of N, O and F, is left out, so its count can be short.", "Energies are from the valence-band top, and states are counted down to −12 eV, or −17 for Tl 6s. A shell may have gaps between its marks, so its centre is a mean and needn't be a level. Weight in a distant band can pull a mark far out, and the centre too.", "The shares of the highest filled and the lowest empty state are means over any states that are degenerate with them. Those within 0.3 eV can differ, since a flatter band nearby can outweigh that state.", "The rest of the states lies in shells that aren't named, such as most elements' outer s, or in no orbital, as between the atoms. Most metals' empty p shells aren't projected on, so their neighbours' counts and shares take in part of that weight.", "These states are calculated without spin–orbit coupling, which would split Ta 5d and Tl 6p.", "The remaining notes are on the crystal's structure and ground state.", "Without a U, the gap in r²SCAN+rVV10 of a compound with moments on an open d shell can be several times too narrow.", "With spin–orbit coupling a gap in r²SCAN+rVV10 is usually too narrow, so it needn't be nearer the real one than the gap without.", "The magnetic orders were compared without spin–orbit coupling, which is strong on Ta, and can change which is lowest.", "r²SCAN+rVV10 can choose the wrong magnetic order, or give one to a crystal that really has none."], "values": {"filled_shells": {"Tl 6s": {"electrons_per_atom": 2.0, "centre_eV": -5.18, "lower_mark_eV": -7.3, "upper_mark_eV": -3.0}, "Tl 6p": {"electrons_per_atom": 0.5, "centre_eV": -4.97, "lower_mark_eV": -6.8, "upper_mark_eV": -3.0}, "Ta 5d": {"electrons_per_atom": 2.8, "centre_eV": -4.87, "lower_mark_eV": -7.7, "upper_mark_eV": -0.1}, "Cl 3p": {"electrons_per_atom": 5.4, "centre_eV": -4.5, "lower_mark_eV": -6.3, "upper_mark_eV": -3.3}, "F 2p": {"electrons_per_atom": 5.5, "centre_eV": -6.67, "lower_mark_eV": -8.0, "upper_mark_eV": -5.3}}, "shares_within_0.3_eV_of_the_valence_band_top_percent": {"Ta 5d": 72, "Cl 3p": 21, "Tl 6p": 5, "Tl 6s": 1, "the rest": 2}, "shares_within_0.3_eV_of_the_conduction_band_bottom_percent": {"Ta 5d": 74, "F 2p": 8, "Tl 6p": 7, "Cl 3p": 7, "the rest": 3}, "shares_of_the_highest_filled_state_percent": {"Ta 5d": 69, "Cl 3p": 26, "Tl 6p": 2, "Tl 6s": 1, "the rest": 2}, "shares_of_the_lowest_empty_state_percent": {"Ta 5d": 76, "F 2p": 12, "Tl 6p": 5, "Cl 3p": 4, "the rest": 3}}, "structure": {"cell": {"a": 8.517, "b": 10.04, "c": 6.577, "beta": 129.91}, "sites": [["Tl", "4g", 0, 0.2721, 0], ["Ta", "2c", 0, 0, 0.5], ["Cl", "4h", 0, 0.2437, 0.5], ["Cl", "4i", 0.2048, 0, 0.9813], ["F", "4i", 0.2477, 0, 0.5536]], "relaxed_in": "r²SCAN+rVV10", "starting_structure": "a calculated one, made by putting other elements into a structure from the Materials Project or the Crystallography Open Database and relaxing it with the learned potential PET-OMat"}, "ground_state": {"method": "r²SCAN+rVV10", "program": "our DFT code", "energy_above_hull_meV_per_atom": 21, "magnetic_order": "antiferromagnetic"}, "notes_on_the_results": {"notes": ["The remaining notes are on the crystal's structure and ground state.", "The crystal's strongest bonds, judged by their lengths, formed chains before its relaxation, and now form a three-dimensional network."]}, "run_times": {"this_property": ["Our DFT code, r²SCAN+rVV10 single point with density of states (18 atoms, 48 k-points, 486-point k-mesh for the density of states, spin-polarised): 62 s on 16 vCPUs (Intel Xeon)."]}}